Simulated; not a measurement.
{"formula": "TlH2PO4", "space_group": "P-1", "property": "orbital make-up of the electronic states", "method": {"name": "r²SCAN, with Löwdin's projections of the states", "program": "our DFT code", "known_error": "In our tests on 61 crystals, our DFT code and VASP agreed within 0.05 eV on a centre and 1 point on a share nine times in ten, but another choice of orbitals often changes a share by 10 to 60% of itself, and typically moves a centre by 0.1 eV, or by 0.3 for an early metal's d and 0.7 for a metal's p."}, "notes": ["Our DFT code projects the states on free atoms' orbitals, made orthogonal by Löwdin's method, and our own script averages over energy, so counts and shares are approximate.", "A shell's centre is the mean energy of the middle 80% of its filled states, over all its element's atoms, and its marks are the means around their 10% and 90% points. Its count includes its share of the bonds, so a formally empty shell has one too.", "What a shell has below the lowest energy that is counted, as in the 2s bands of N, O and F, is left out, so its count can be short.", "Energies are from the valence-band top, and states are counted down to −12 eV, or −17 for Tl 6s. A shell may have gaps between its marks, so its centre is a mean and needn't be a level. Weight in a distant band can pull a mark far out, and the centre too.", "The shares of the highest filled and the lowest empty state are means over any states that are degenerate with them. Those within 0.3 eV can differ, since a flatter band nearby can outweigh that state.", "The rest of the states lies in shells that aren't named, such as most elements' outer s, or in no orbital, as between the atoms.", "These states are calculated without spin–orbit coupling, which would split Tl 6p.", "The remaining notes are on the crystal's structure and ground state.", "The gap in r²SCAN is typically 20 to 30% too narrow, by our tests.", "With spin–orbit coupling a gap in r²SCAN is usually too narrow, so it needn't be nearer the real one than the gap without."], "caution": "The crystal's structure or ground state is in some doubt; see the notes after the results.", "structure": {"cell": {"a": 6.57, "b": 8.997, "c": 14.893, "alpha": 72.64, "beta": 88.34, "gamma": 90.14}, "sites": [["Tl", "2i", 0.2191, 0.4447, 0.1186], ["Tl", "2i", 0.2761, 0.424, 0.6258], ["Tl", "2i", 0.2156, 0.9326, 0.6304], ["Tl", "2i", 0.2775, 0.9389, 0.138], ["H", "2i", 0.0261, 0.7333, 0.4935], ["H", "2i", 0.0201, 0.7735, 0.9906], ["H", "2i", 0.2359, 0.128, 0.8205], ["H", "2i", 0.2396, 0.5575, 0.3169], ["H", "2i", 0.2517, 0.5841, 0.811], ["H", "2i", 0.256, 0.1089, 0.3131], ["H", "2i", 0.4727, 0.7375, 0.9891], ["H", "2i", 0.479, 0.7742, 0.4911], ["P", "2i", 0.2596, 0.803, 0.3761], ["P", "2i", 0.2537, 0.8258, 0.8737], ["P", "2i", 0.2652, 0.3011, 0.3767], ["P", "2i", 0.2698, 0.3285, 0.8783], ["O", "2i", 0.1199, 0.3568, 0.9505], ["O", "2i", 0.1121, 0.8618, 0.9517], ["O", "2i", 0.1187, 0.6861, 0.4525], ["O", "2i", 0.1092, 0.203, 0.4462], ["O", "2i", 0.1436, 0.7318, 0.8204], ["O", "2i", 0.1665, 0.4577, 0.3165], ["O", "2i", 0.1657, 0.2295, 0.8207], ["O", "2i", 0.1488, 0.9491, 0.3235], ["O", "2i", 0.3209, 0.489, 0.8012], ["O", "2i", 0.3459, 0.7118, 0.313], ["O", "2i", 0.3369, 0.9815, 0.8126], ["O", "2i", 0.3235, 0.2145, 0.3018], ["O", "2i", 0.4312, 0.7204, 0.9269], ["O", "2i", 0.4567, 0.3399, 0.4202], ["O", "2i", 0.4349, 0.8555, 0.4306], ["O", "2i", 0.4662, 0.2514, 0.9179]], "relaxed_in": "r²SCAN", "starting_structure": "a measured one from the Crystallography Open Database"}, "values": {"filled_shells": {"Tl 6s": {"electrons_per_atom": 1.9, "centre_eV": -2.18, "lower_mark_eV": -4.8, "upper_mark_eV": -0.3}, "Tl 6p": {"electrons_per_atom": 0.4, "centre_eV": -2.86, "lower_mark_eV": -5.4, "upper_mark_eV": -0.8}, "H 1s": {"electrons_per_atom": 0.4, "centre_eV": -7.87, "lower_mark_eV": -9.6, "upper_mark_eV": -4.1}, "P 3p": {"electrons_per_atom": 1.1, "centre_eV": -5.48, "lower_mark_eV": -8.3, "upper_mark_eV": -2.8}, "O 2p": {"electrons_per_atom": 5.0, "centre_eV": -3.17, "lower_mark_eV": -7.6, "upper_mark_eV": -0.8}}, "shares_within_0.3_eV_of_the_valence_band_top_percent": {"O 2p": 64, "Tl 6s": 32, "Tl 6p": 2, "the rest": 2}, "shares_within_0.3_eV_of_the_conduction_band_bottom_percent": {"Tl 6p": 84, "O 2p": 5, "P 3p": 1, "Tl 6s": 1, "the rest": 9}, "shares_of_the_highest_filled_state_percent": {"O 2p": 64, "Tl 6s": 32, "Tl 6p": 2, "the rest": 2}, "shares_of_the_lowest_empty_state_percent": {"Tl 6p": 85, "O 2p": 4, "P 3p": 1, "the rest": 10}}, "ground_state": {"method": "r²SCAN", "program": "our DFT code", "energy_above_hull_meV_per_atom": 0, "magnetic_order": "none"}, "notes_on_the_results": {"notes": ["The remaining notes are on the crystal's structure and ground state.", "The ground state's band edges weren't searched for again with spin–orbit coupling, so its gap with that may be too wide."]}, "run_times": {"this_property": ["Our DFT code, r²SCAN single point with density of states (64 atoms, 36 k-points, 252-point k-mesh for the density of states): 4.0 min on 16 vCPUs (AMD EPYC)."]}}